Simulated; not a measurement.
{"material": "AuGa₂ on Ga₂AsSb(001)", "family": "semiconductors under one contact", "design": {"semiconductor": "Ga2AsSb", "face": "(001)", "contact": "AuGa2"}, "name": "AuGa₂ on Ga₂AsSb(001)", "semiconductor": "Ga2AsSb", "semiconductor_face": "(001)", "contact": "AuGa2", "contact_structure": "fluorite type", "contact_space_group": "Fm-3m", "spin": "none, so any magnetic order is left out", "terminating_element": null, "segregated_element": null, "method": "Periodic cells of alternating semiconductor and contact, each with two interfaces and its own orientation of the contact, which takes the strain. The learned potential PET-MAD chose each cell's endings and arrangement. Our DFT code then relaxed all but the semiconductor's middle in r²SCAN (PAW, 480 eV). A barrier joins r²SCAN's Fermi level to the bulk's HSE06 band edges through the electrostatic potential in that middle, with spin–orbit coupling in the valence edge. It and the interface energy are means of the cell's two interfaces. The interface energy is against the bulk semiconductor and the strained contact, whose strain energy is the learned potential's, at the chemical potentials given, which are in the middle of any range that is left free, and against the pure element for any added atoms. That with no reservoir has each cell at the potentials that favour it least, of those that the two crystals allow with the difference between the two mixed elements held as given. A relaxation has settled once its forces are under 0.12 eV/Å and the next step promises under 0.03 eV, or once they are under 0.35 eV/Å and two steps have gained under 0.03 eV.", "check_against_measurements": {"summary": "The calculated electron barriers were compared with 84 published values, for cleanly laid metals and a few silicides on 16 semiconductors, and their difference between two semiconductors under one contact was 0.42 eV off (root mean square), or 0.38 eV without two partly finished cases. Diamond, SiC, GaN and ZnO were then set aside, as their barriers had been 0.6 to 1.2 eV off in separate checks of changing the contact, and on the other eleven it was 0.30 eV off, against 0.58 eV for predicting none, with barriers that were 0.16 eV too low on average, and nearly 0.4 eV on ZnS, ZnTe and CdTe. The difference between two contacts on one III–V crystal was worse than predicting none, and so was that between two nitrides or other such compounds on Si or Ge. On Ge, counting a later comparison, six of the seven contacts that were calculated under 0.35 eV measure 0.49 to 0.60. The ordered alloys, InAs, GaSb, AlSb, AlP, BP, BAs, BeTe, CdSe, the polar faces of CdS, compound contacts on any of these but Si and Ge, hole barriers, interface energies and the effect of changing the face are unchecked.", "properties": {"electron barrier": {"bar": "missed, with an error in a change of 0.42 eV, against a bar of 0.40 and 1.50 for predicting no change, once two partly finished cases are counted", "least_change_taken_as_resolved": "0.45 eV"}}, "failed": {"a barrier's change between two contacts on one III–V crystal": "an error in a change of 0.22 eV, against a bar of 0.40 and 0.17 for predicting no change", "a barrier's change between two nitrides or other such compounds on Si or Ge": "an error in a change of 0.36 eV, against a bar of 0.40 and 0.26 for predicting no change"}}, "notes": ["with one cell, the barrier is that of the arrangement found, and another search could give a different one", "arsenic's chemical potential is against its layers as r²SCAN relaxed them, which lie much further apart than in grey arsenic", "every interface is clean and at 0 K; the search lets the outer 3 to 4 Å of each crystal mix, which for a reactive metal can take up most or all of the contact, as that may be only 11 Å thick", "the search is short and can miss the lowest arrangement, and the barriers have no image lowering or band bending", "the k-mesh is shifted to leave out the zone's centre, so states at a band's very edge aren't sampled; a negative barrier means that the Fermi level lies in the band, and its size is rough", "VASP supplied the band edges' small steps from the k-mesh to the true extrema, and the spin–orbit shift", "the two mixed elements' chemical potentials differ as the energies of formation of GaAs and GaSb do, or as nearly as the contact allows", "Ga₂AsSb is an ordered crystal, which stands for the alloy with equal parts", "a parent compound's calculated gap is 0.2 to 0.4 eV too narrow, so this crystal's is probably narrower than the real alloy's"], "caution": "Some of these results are doubtful; see the notes after them.", "electron_barrier_eV": 0.27, "hole_barrier_eV": 0.14, "hse06_band_gap_eV": 0.41, "interface_energy_J_per_m2": 0.42, "interface_energy_with_no_reservoir_J_per_m2": 0.65, "values_are": "means over the cells", "cells_without_a_result": 0, "barrier_standard_error_eV": 0.14, "barrier_standard_error_is": "from the 0.14 eV by which such a contact's cells usually scatter", "chemical_potentials_against_the_elements_eV": {"Ga": -0.17, "As": -0.66, "Sb": -0.23, "Au": -0.34}, "cells": [{"contact_face": "(100)", "contact_strains_percent": [-3.2, -3.2], "area_angstrom2": 69.7, "formula": "As16Au20Ga64Sb20", "electron_barrier_eV": 0.27, "hole_barrier_eV": 0.14, "interface_energy_J_per_m2": 0.42, "k_mesh": [4, 4, 1], "largest_force_eV_per_angstrom": 0.04, "relaxation_settled": true, "thickest_mixed_layer_angstrom": 0.0, "contact_atoms": 52, "contact_atoms_over_3.6_angstrom_from_the_semiconductors": 36, "structure_from_the_learned_potential": {"lattice_angstrom": [[8.351, 0.0, 0.0], [0.0, 8.351, 0.0], [2.096, -2.095, 39.88]], "species": ["Au", "Au", "Au", "Au", "Ga", "Ga", "Ga", "Ga", "Ga", "Ga", "Ga", "Ga", "Au", "Au", "Au", "Au", "Sb", "Sb", "Sb", "Sb", "Ga", "Ga", "Ga", "Ga", "As", "As", "As", "As", "Ga", "Ga", "Ga", "Ga", "Sb", "Sb", "Sb", "Sb", "Ga", "Ga", "Ga", "Ga", "As", "As", "As", "As", "Ga", "Ga", "Ga", "Ga", "Sb", "Sb", "Sb", "Sb", "Ga", "Ga", "Ga", "Ga", "As", "As", "As", "As", "Ga", "Ga", "Ga", "Ga", "Sb", "Sb", "Sb", "Sb", "Ga", "Ga", "Ga", "Ga", "As", "As", "As", "As", "Ga", "Ga", "Ga", "Ga", "Sb", "Sb", "Sb", "Sb", "Au", "Au", "Au", "Au", "Ga", "Ga", "Ga", "Ga", "Ga", "Ga", "Ga", "Ga", "Au", "Au", "Au", "Au", "Ga", "Ga", "Ga", "Ga", "Ga", "Ga", "Ga", "Ga", "Au", "Au", "Au", "Au", "Ga", "Ga", "Ga", "Ga", "Ga", "Ga", "Ga", "Ga"], "cartesian_positions_angstrom": [[4.168, 4.184, -15.16], [8.343, 4.184, -15.16], [8.343, 0.009, -15.16], [4.168, 0.009, -15.16], [8.35, 6.273, -13.55], [8.35, 2.097, -13.55], [4.175, 2.097, -13.55], [4.175, 6.273, -13.55], [6.255, 0.011, -13.541], [2.08, 4.186, -13.541], [6.255, 4.186, -13.541], [2.08, 0.011, -13.541], [6.265, 6.272, -11.98], [2.089, 2.097, -11.98], [6.265, 2.097, -11.98], [2.089, 6.272, -11.98], [4.178, 6.267, -10.274], [8.354, 2.091, -10.274], [4.178, 2.091, -10.274], [8.354, 6.267, -10.274], [8.353, 4.179, -8.675], [4.177, 4.179, -8.675], [8.353, 8.355, -8.675], [4.177, 8.355, -8.675], [6.265, 8.355, -7.289], [6.265, 4.18, -7.289], [2.089, 0.004, -7.289], [2.089, 4.18, -7.289], [6.264, 6.268, -5.913], [6.264, 2.092, -5.913], [2.088, 6.268, -5.913], [2.088, 2.092, -5.913], [8.351, 6.264, -4.326], [0.0, 2.088, -4.326], [4.176, 6.264, -4.326], [4.176, 2.088, -4.326], [0.0, 0.0, -2.748], [0.0, 4.176, -2.748], [4.176, 0.0, -2.748], [4.176, 4.176, -2.748], [6.264, 8.351, -1.374], [6.264, 4.176, -1.374], [2.088, 0.0, -1.374], [2.088, 4.176, -1.374], [6.264, 6.264, 0.0], [6.264, 2.088, 0.0], [2.088, 6.264, 0.0], [2.088, 2.088, 0.0], [8.351, 6.264, 1.579], [0.0, 2.088, 1.579], [4.176, 6.264, 1.579], [4.176, 2.088, 1.579], [0.0, 0.0, 3.158], [0.0, 4.176, 3.158], [4.176, 0.0, 3.158], [4.176, 4.176, 3.158], [6.264, 8.351, 4.531], [6.264, 4.176, 4.531], [2.088, 0.0, 4.531], [2.088, 4.176, 4.531], [6.262, 6.264, 5.911], [6.262, 2.089, 5.911], [2.086, 6.264, 5.911], [2.086, 2.089, 5.911], [4.174, 2.084, 7.494], [4.174, 6.259, 7.494], [-0.002, 2.084, 7.494], [-0.002, 6.259, 7.494], [4.175, -0.004, 9.078], [4.175, 4.171, 9.078], [-0.0, 4.171, 9.078], [-0.0, -0.004, 9.078], [6.263, -0.004, 10.456], [2.087, -0.004, 10.456], [6.263, 4.171, 10.456], [2.087, 4.171, 10.456], [6.263, 6.26, 11.841], [6.263, 2.084, 11.841], [2.087, 2.084, 11.841], [2.087, 6.26, 11.841], [4.175, 6.25, 13.444], [4.175, 2.074, 13.444], [-0.001, 2.074, 13.444], [-0.001, 6.249, 13.444], [4.171, 4.159, 15.148], [4.171, 8.335, 15.148], [-0.005, 4.159, 15.148], [-0.005, 8.335, 15.148], [6.258, 4.175, 16.705], [2.082, -0.001, 16.705], [6.258, -0.001, 16.705], [2.082, 4.175, 16.705], [4.173, 6.25, 16.716], [4.173, 2.074, 16.716], [-0.002, 2.074, 16.716], [-0.002, 6.25, 16.716], [6.261, 6.262, 18.328], [2.085, 6.262, 18.328], [6.261, 2.086, 18.328], [2.085, 2.086, 18.328], [-0.003, 2.088, 19.93], [6.263, 4.173, 19.916], [-0.003, 6.264, 19.93], [6.263, -0.002, 19.916], [4.172, 2.088, 19.93], [2.087, 4.173, 19.916], [4.172, 6.264, 19.93], [2.087, -0.002, 19.916], [4.175, -0.0, 21.524], [4.175, 4.176, 21.524], [-0.0, -0.0, 21.524], [-0.0, 4.176, 21.524], [6.263, 0.002, 23.117], [4.177, 2.088, 23.128], [6.263, 4.178, 23.117], [4.177, 6.264, 23.128], [2.087, 0.002, 23.117], [0.001, 2.088, 23.128], [2.087, 4.178, 23.117], [0.001, 6.264, 23.128]]}, "structure_relaxed_in_r2scan": {"lattice_angstrom": [[8.351, 0.0, 0.0], [0.0, 8.351, 0.0], [2.092, -2.093, 39.826]], "species": ["Au", "Au", "Au", "Au", "Ga", "Ga", "Ga", "Ga", "Ga", "Ga", "Ga", "Ga", "Au", "Au", "Au", "Au", "Sb", "Sb", "Sb", "Sb", "Ga", "Ga", "Ga", "Ga", "As", "As", "As", "As", "Ga", "Ga", "Ga", "Ga", "Sb", "Sb", "Sb", "Sb", "Ga", "Ga", "Ga", "Ga", "As", "As", "As", "As", "Ga", "Ga", "Ga", "Ga", "Sb", "Sb", "Sb", "Sb", "Ga", "Ga", "Ga", "Ga", "As", "As", "As", "As", "Ga", "Ga", "Ga", "Ga", "Sb", "Sb", "Sb", "Sb", "Ga", "Ga", "Ga", "Ga", "As", "As", "As", "As", "Ga", "Ga", "Ga", "Ga", "Sb", "Sb", "Sb", "Sb", "Au", "Au", "Au", "Au", "Ga", "Ga", "Ga", "Ga", "Ga", "Ga", "Ga", "Ga", "Au", "Au", "Au", "Au", "Ga", "Ga", "Ga", "Ga", "Ga", "Ga", "Ga", "Ga", "Au", "Au", "Au", "Au", "Ga", "Ga", "Ga", "Ga", "Ga", "Ga", "Ga", "Ga"], "cartesian_positions_angstrom": [[4.172, 4.181, -15.145], [8.348, 4.181, -15.145], [8.348, 0.005, -15.145], [4.172, 0.005, -15.145], [8.35, 6.268, -13.553], [8.349, 2.093, -13.553], [4.174, 2.093, -13.553], [4.174, 6.268, -13.553], [6.259, 0.005, -13.499], [2.084, 4.181, -13.499], [6.259, 4.181, -13.499], [2.084, 0.005, -13.499], [6.262, 6.268, -11.97], [2.086, 2.093, -11.97], [6.262, 2.093, -11.97], [2.086, 6.268, -11.97], [4.174, 6.265, -10.276], [8.35, 2.089, -10.276], [4.174, 2.089, -10.276], [8.35, 6.265, -10.276], [8.351, 4.177, -8.692], [4.175, 4.177, -8.692], [8.351, 8.353, -8.692], [4.175, 8.353, -8.692], [6.263, 8.353, -7.301], [6.263, 4.178, -7.301], [2.087, 0.002, -7.301], [2.087, 4.178, -7.301], [6.264, 6.266, -5.916], [6.264, 2.09, -5.916], [2.088, 6.266, -5.916], [2.088, 2.09, -5.916], [8.351, 6.264, -4.326], [0.0, 2.088, -4.326], [4.176, 6.264, -4.326], [4.176, 2.088, -4.326], [0.0, 0.0, -2.748], [0.0, 4.176, -2.748], [4.176, 0.0, -2.748], [4.176, 4.176, -2.748], [6.264, 8.351, -1.374], [6.264, 4.176, -1.374], [2.088, 0.0, -1.374], [2.088, 4.176, -1.374], [6.264, 6.264, 0.0], [6.264, 2.088, 0.0], [2.088, 6.264, 0.0], [2.088, 2.088, 0.0], [8.351, 6.264, 1.579], [0.0, 2.088, 1.579], [4.176, 6.264, 1.579], [4.176, 2.088, 1.579], [0.0, 0.0, 3.158], [0.0, 4.176, 3.158], [4.176, 0.0, 3.158], [4.176, 4.176, 3.158], [6.264, 8.351, 4.531], [6.264, 4.176, 4.531], [2.088, 0.0, 4.531], [2.088, 4.176, 4.531], [6.262, 6.264, 5.915], [6.262, 2.088, 5.915], [2.087, 6.264, 5.915], [2.087, 2.088, 5.915], [4.174, 2.085, 7.503], [4.174, 6.26, 7.503], [-0.002, 2.085, 7.503], [-0.002, 6.26, 7.503], [4.174, -0.003, 9.09], [4.174, 4.172, 9.09], [-0.001, 4.172, 9.091], [-0.001, -0.003, 9.09], [6.262, -0.004, 10.476], [2.086, -0.004, 10.476], [6.262, 4.171, 10.475], [2.086, 4.171, 10.476], [6.261, 6.259, 11.866], [6.261, 2.083, 11.866], [2.086, 2.083, 11.866], [2.086, 6.259, 11.867], [4.173, 6.256, 13.45], [4.173, 2.081, 13.45], [-0.003, 2.081, 13.45], [-0.003, 6.256, 13.45], [4.171, 4.169, 15.145], [4.171, 8.344, 15.145], [-0.005, 4.169, 15.145], [-0.005, 8.344, 15.145], [6.259, 4.17, 16.675], [2.083, -0.006, 16.675], [6.259, -0.006, 16.675], [2.083, 4.17, 16.675], [4.172, 6.256, 16.729], [4.172, 2.08, 16.729], [-0.004, 2.08, 16.729], [-0.004, 6.256, 16.729], [6.26, 6.258, 18.324], [2.084, 6.258, 18.324], [6.26, 2.082, 18.324], [2.084, 2.082, 18.324], [-0.003, 2.085, 19.915], [6.262, 4.171, 19.922], [-0.003, 6.261, 19.915], [6.262, -0.005, 19.922], [4.172, 2.085, 19.915], [2.086, 4.171, 19.922], [4.172, 6.261, 19.915], [2.086, -0.005, 19.922], [4.174, -0.002, 21.504], [4.174, 4.174, 21.504], [-0.002, -0.002, 21.505], [-0.002, 4.174, 21.505], [6.262, -0.0, 23.094], [4.176, 2.087, 23.086], [6.262, 4.176, 23.094], [4.176, 6.262, 23.086], [2.087, -0.0, 23.094], [0.0, 2.087, 23.086], [2.087, 4.176, 23.094], [0.0, 6.262, 23.086]]}}], "notes_on_the_results": {"notes": ["the search could add or remove atoms at the chemical potentials given, as if from a reservoir, and the interface energy includes what that gained; had the two crystals been their only source, with pure elements left over or the alloy's proportions shifted, the same cells would give 0.65 J/m², or less if those elements reacted in turn", "along (001) this ordered alloy is a stack of pure planes, and the search tried only three of each face's four endings, so which parent compound's layer meets the contact, and a surplus of up to a plane, may come from that limit or from only a slight preference"]}, "run_times": ["structure search with the learned potential PET-MAD, 2 runs (120 to 151 atoms): 542 to 926 s each on 16 vCPUs (AMD EPYC).", "r²SCAN relaxation in our DFT code (120 atoms): 86 s on 16 vCPUs (AMD EPYC).", "r²SCAN single point in our DFT code (120 atoms): 821 s on 16 vCPUs (AMD EPYC)."]}